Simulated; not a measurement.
{"formula": "Er2Zn(SO4)2(TeO3)2", "space_group": "P-1", "property": "electronic permittivity and Born charges", "method": {"name": "HSE06 perturbation theory, with the ions held, on the structure from r²SCAN", "program": "our DFT code", "known_error": "In our tests of HSE06 on 19 crystals without moments, the electronic permittivity was typically 2% from the measured one, and at worst 35% too low, but no tested crystal had 4f in the core."}, "notes": ["The indices and the reflectance, at normal incidence, hold well below the gap and above the vibrations, and the polarisability is by Clausius and Mossotti's relation. A single permittivity is a mean over directions, and the single index and the reflectance follow from the mean electronic permittivity. The principal indices are listed lowest first, and the birefringence is their spread.", "Tensors have x along a and y in the plane of a and b, and a Born tensor is that of the atom at its site's listed position, with a row for each direction of the field. An element's sites are numbered in the structure's order.", "The structure's stability wasn't tested in HSE06.", "The values leave out spin–orbit coupling.", "The remaining notes are on the crystal's structure and ground state.", "Er is calculated as trivalent, with its 4f electrons held in the core, so their moment and levels are left out. Its PAW file is pslibrary's, regenerated with an added f projector that was set by agreement with VASP.", "The gap in r²SCAN is usually too narrow, but the 4f levels that are left out, above all Pr's and Tb's, can really lie inside a wide gap, and make the real one narrower still.", "The ground state's values with spin–orbit coupling are our DFT code's without it, plus the changes that VASP finds in r²SCAN, since our DFT code can't add it with our PAW files that hold 4f electrons in the core."], "values": {"electronic_permittivity": 3.17, "refractive_index": 1.78, "principal_refractive_indices": [1.726, 1.792, 1.822], "birefringence": 0.095, "reflectance_below_the_gap": 0.079, "electronic_polarisability_Å3_per_formula_unit": 28.1, "electronic_permittivity_tensor": [[3.32, 0.01, 0.01], [0.01, 3.08, -0.11], [0.01, -0.11, 3.12]], "born_charges_e": [{"site": "Er", "mean": 4.07, "tensor": [[4.4, -0.1, 0.11], [0.17, 3.8, 0.29], [-0.04, -0.08, 4.02]]}, {"site": "Zn", "mean": 2.45, "tensor": [[2.71, 0.06, -0.22], [-0.29, 2.29, -0.42], [-0.06, 0.21, 2.34]]}, {"site": "Te", "mean": 3.41, "tensor": [[3.98, 0.14, -0.02], [0.15, 3.08, -0.65], [0.15, -0.67, 3.18]]}, {"site": "S", "mean": 3.82, "tensor": [[3.68, -0.02, 0.33], [-0.3, 3.91, 0.52], [-0.02, 0.56, 3.87]]}, {"site": "O1", "mean": -1.6, "tensor": [[-1.63, -0.32, -0.41], [-0.41, -1.93, -0.07], [-0.34, -0.09, -1.23]]}, {"site": "O2", "mean": -1.74, "tensor": [[-1.27, 0.05, -0.14], [0.13, -1.74, -0.93], [-0.06, -0.92, -2.19]]}, {"site": "O3", "mean": -1.71, "tensor": [[-1.39, 0.15, -0.61], [0.25, -2.05, 0.42], [-0.56, 0.38, -1.69]]}, {"site": "O4", "mean": -1.93, "tensor": [[-1.66, 0.07, 0.84], [-0.38, -1.95, 0.83], [0.87, 0.44, -2.17]]}, {"site": "O5", "mean": -1.85, "tensor": [[-2.07, 0.59, 0.33], [0.45, -1.71, 0.21], [-0.09, 0.62, -1.78]]}, {"site": "O6", "mean": -1.99, "tensor": [[-2.89, -1.03, -0.89], [-0.5, -1.28, -0.1], [-0.44, -0.1, -1.82]]}, {"site": "O7", "mean": -1.71, "tensor": [[-2.5, 0.44, 0.56], [0.57, -1.28, -0.29], [0.57, -0.23, -1.35]]}]}, "structure": {"cell": {"a": 5.221, "b": 7.757, "c": 8.036, "alpha": 64.29, "beta": 73.23, "gamma": 85.42}, "sites": [["Er", "2i", 0.0774, 0.2521, 0.5178], ["Zn", "1a", 0, 0, 0], ["Te", "2i", 0.4848, 0.7249, 0.1632], ["S", "2i", 0.2411, 0.7542, 0.7475], ["O", "2i", 0.1079, 0.5919, 0.7502], ["O", "2i", 0.1349, 0.7699, 0.9304], ["O", "2i", 0.1788, 0.926, 0.5857], ["O", "2i", 0.2466, 0.559, 0.3967], ["O", "2i", 0.2486, 0.923, 0.1696], ["O", "2i", 0.2778, 0.1949, 0.7448], ["O", "2i", 0.4678, 0.2677, 0.2882]], "relaxed_in": "r²SCAN", "starting_structure": "a calculated one from the Materials Project"}, "ground_state": {"method": "r²SCAN", "program": "our DFT code", "energy_above_hull_meV_per_atom": 0, "magnetic_order_without_4f_moments": "none"}, "run_times": {"this_property": ["Our DFT code, HSE06 single point (21 atoms, 12 k-points): 50 s on 16 vCPUs (Intel Xeon).", "Our DFT code, HSE06 DFPT permittivity and Born charges with their ground state (21 atoms, 12 k-points): 3.5 min on 16 vCPUs (AMD EPYC).", "Together these used 69 vCPU-minutes."]}}